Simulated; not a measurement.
{"formula": "Nb2Ru3Ge2", "space_group": "R3m", "property": "surface energy and band edges", "of": {"face": "(0 1 -1 2)", "terminations": ["Ru, with 2 Nb at 0.87 Å beneath it as cut", "Ge, with Ge at 0.08 Å and 2 Ru at 0.93 Å beneath it as cut"]}, "method": {"name": "r²SCAN on a slab", "program": "dft"}, "notes": ["The slab's two sides differ, so its energy and stress are their means, and any pair of numbers is in the order of the terminations.", "The slab is bare and stoichiometric. A learned potential (PET-OMat) chose its cut.", "The remaining notes are on the crystal's structure and ground state.", "In an intermetallic compound, boride, carbide or silicide of a transition metal, the gap in r²SCAN can be too wide as well as too narrow."], "caution": "Some of these results are doubtful; see the notes after them.", "structure": {"cell": {"a": 4.29, "c": 20.887}, "sites": [["Nb", "3a", 0, 0, 0], ["Nb", "3a", 0, 0, 0.4899], ["Ru", "3a", 0, 0, 0.1223], ["Ru", "3a", 0, 0, 0.6185], ["Ru", "3a", 0, 0, 0.8713], ["Ge", "3a", 0, 0, 0.2527], ["Ge", "3a", 0, 0, 0.7411]], "relaxed_in": "r²SCAN", "starting_structure": "a calculated one from the Open Quantum Materials Database", "slab": {"atoms": 42, "thickness_A": 21.0, "surface_cell": {"a": 4.29, "b": 7.39, "gamma": 90.0}}}, "values": {"mean_surface_energy_J_per_m2": null, "ionisation_energy_eV": null, "electron_affinity_eV": null}, "ground_state": {"method": "r²SCAN", "program": "dft", "energy_above_hull_meV_per_atom": 0, "magnetic_order": "none"}, "notes_on_the_results": {"notes": ["As cut, the slab has an electric field inside, from a polar cut or from charge that passes between its sides, and it wasn't relaxed. Another termination of this face needn't have one. Such a field tilts a slab's levels, and makes its energy depend on its thickness. So its figures are unreliable, and none is given as a value.", "The cut breaks 15.8 Nb–Ge (2.92 to 3.01 Å), 15.8 Ru–Ge (2.57 to 2.72 Å) and 9.5 Nb–Ru (2.58 to 2.67 Å) bonds per nm², besides 9.5 Ru–Ru (2.99 to 3.02 Å) contacts, for the two new faces together."], "on_the_method": {"known_error": "None applies, since it gives no value."}}, "run_times": {"this_property": ["The learned potential PET-OMat, first guess at the structure, which DFT may not use (7 atoms): 9 s on 4 vCPUs (Intel Xeon).", "The learned potential PET-OMat, screening and relaxations of candidate slabs, 5 runs (at most 128 atoms): from 35 s (1 face) to 3.9 min (14 faces) on 16 vCPUs, summing to 7.0 min.", "r²SCAN single point, 14 runs: from 15 s (7 atoms, 245 k-points) to 5.0 min (7 atoms, 1,872 k-points) on 4 vCPUs, summing to 19 min.", "r²SCAN single point, 33 runs: from 12 s (14 atoms, 192 k-points) to 6.7 min (84 atoms, 56 k-points, cell with vacuum) on 16 vCPUs, summing to 60 min.", "r²SCAN relaxation in a fixed cell, 15 runs (cell with vacuum): from 34 s (28 atoms, 18 k-points, 7 steps) to 4.9 min (84 atoms, 25 k-points, 7 steps) on 16 vCPUs, summing to 28 min.", "HSE06 single point with band energies (7 atoms, 196 k-points, bands at 4 k-points): 24 s on 16 vCPUs (AMD EPYC).", "r²SCAN single point with band energies (7 atoms, 196 k-points, bands at 1 k-point): 9 s on 4 vCPUs (AMD EPYC).", "HSE06 single point, 5 runs (cell with vacuum): from 2.2 min (28 atoms, 15 k-points) to 8.1 min (56 atoms, 9 k-points) on 16 vCPUs (AMD EPYC), summing to 21 min.", "Together these used 32 vCPU-hours.", "These runs were for 8 cuts of its faces together."]}}